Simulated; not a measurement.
{"formula": "Ni9In2Sb", "space_group": "P4/mmm", "property": "magnetic moments under pressure", "method": {"name": "r²SCAN, from cells of slightly less and more volume with the shape and atoms relaxed, at 0 K", "program": "dft", "known_error": "In our tests of r²SCAN on three strongly magnetic metals, the net moment's fall with pressure was within 12% of the measured one in two of them, but three times too small in YFe₂, and in 29 crystals whose d ln m/d ln V was 1 or more, another meta-GGA found no magnetic order in half, and typically differed by a factor of two in the rest."}, "notes": ["The values leave out spin–orbit coupling."], "caution": "The crystal's structure or ground state is in some doubt; see the notes after the results.", "structure": {"cell": {"a": 3.691, "c": 11.095}, "sites": [["Ni", "1a", 0, 0, 0], ["Ni", "2e", 0, 0.5, 0.5], ["Ni", "2g", 0, 0, 0.3317], ["Ni", "4i", 0, 0.5, 0.1643], ["In", "2h", 0.5, 0.5, 0.3336], ["Sb", "1c", 0.5, 0.5, 0]], "relaxed_in": "r²SCAN", "starting_structure": "a calculated one from the Alexandria database"}, "values": {"log_moment_slope_with_log_volume": 2.62, "hydrostatic_bulk_modulus_GPa": 178}, "ground_state": {"method": "r²SCAN", "program": "dft", "energy_above_hull_meV_per_atom": 50, "magnetic_order": "antiferromagnetic", "kind_of_order_is_decided_in_this_method": false}, "notes_on_the_results": {"notes": ["With 2% less and more volume (steps of 0.02 in ln V), and the shape and atoms relaxed, in the same magnetic order, the pressure changes by +3.73 and −3.38 GPa, which is a bulk modulus of 178 GPa. Each 1% of volume changes a by 0.34% and c by 0.32%.", "The integral of the spin density's size, which is 0.22 μB per atom, changes by −5.10% when squeezed and by +5.40% when stretched, so d ln m/d ln V is 2.62.", "The remaining notes are on the crystal's structure and ground state.", "The magnetic order is undecided, since the lowest states are too close to rank with confidence. DFT often gives a metal weak moments that the real one lacks, so this one's may not be real."]}, "run_times": {"this_property": ["r²SCAN relaxation in a fixed cell, 5 runs (24 atoms, 392 k-points, spin-polarised): from 75 s (3 steps) to 3.6 min (4 steps) on 16 vCPUs, summing to 11 min."]}}